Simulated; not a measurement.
{"material": "amorphous SiO₂/largely crystalline HfO₂ with an oxide layer of 75% C and 25% Dy", "family": "dipole layers between amorphous silica and largely crystalline hafnia", "design": {"dopant": "Dy", "codopant": "C", "share": 75}, "added_cations_1e14_per_cm2": {"C": 5.44, "Dy": 1.81}, "method": "Learned potentials made this structure. NEP89 quenched the two films, and PET-MAD relaxed them, and then, with every mass set to 25 u, melted the middle of the stack at 5000 K, held it at 3200 K for 4.5 ps, cooled it to 1400 K in 9 ps and then to 100 K, and relaxed it. r²SCAN in our DFT code at 500 eV (PAW, Γ point, dipole correction) then relaxed it for up to 12 steps, towards 0.12 eV/Å. Atoms tagged 0 stayed where the potentials put them, and those tagged 2 moved as one body. The undoped stacks' and crystalline oxides' values were calculated beforehand in our DFT code, with the same PAW files. A threshold shift is the vacuum step of a blank, which is the same stack with a layer of HfO₂, less this stack's. The learned potential is poor for open 4f shells, so it melted Y in place of Dy, and only the DFT relaxation tells the two apart. There Dy is trivalent, with its 4f electrons held in the core, so their levels are left out of the gap. In trials with C alone, no chain of bonds joined the silica to the hafnia in 12 of 16 cells. The shift of such a cell is that of two separate faces with the oxide between them, and not of a bonded gate stack. About half of the carbon was free CO₂.", "check_against_measurements": "This method missed its check: for six elements, differences between mean shifts were 0.32 V off, where 0.25 was allowed and predicting no change gives 0.44. That supports a large change's direction, and not its size. The other quantities are unchecked. No measured shift was compared for C. Measured with Dy alone, in other stacks: about −0.25 V from a 1 nm cap, of which an unknown share reached the interface (Van Elshocht et al., Journal of Vacuum Science and Technology B 27, 209, 2009).", "limits": "There is no silicon channel, gate metal or fixed charge, and the layer was put at the interface by hand. The potentials have no explicit long-range electrostatics. PET-MAD's energies favour large dipoles more than r²SCAN's do, so it probably exaggerates differences between layers. The slab's free faces can set its gap. The melt's height is fixed by an assumed volume for each oxide, which the added thickness mostly repeats.", "note": "This is one small glass. Its step scatters from glass to glass by 0.6 to 1.2 V, depending on the layer, so only the mean of many is a prediction. A state's shares are as our DFT code divides it among the atoms, and another division would give other shares.", "caution": "Some of these results are doubtful; see the notes after them.", "zero_of_the_shifts": "The blank only adds HfO₂ to HfO₂, which should shift nothing, yet its vacuum step lies 0.26 ± 0.05 V from that of the stack with no layer, for an unknown cause. So the zero of these shifts is unsure by about that much, and those from the blank were mostly more negative than the measured ones.", "r2SCAN": {"vacuum_step_hafnia_less_silica_eV": -0.306, "slab_gap_eV": 4.082, "highest_filled_state_shares": {"O": 0.94, "Si": 0.0, "Hf": 0.06, "C": 0.0, "Dy": 0.0}, "lowest_empty_state_shares": {"O": 0.7, "Si": 0.25, "Hf": 0.01, "C": 0.04, "Dy": 0.01}, "threshold_shift_V": -1.374, "largest_force_left_eV_per_angstrom": 0.523, "dopants": {"C": {"effective_coordination_number": 2.25, "oxygen_bond_angstrom": 1.199, "share_of_its_oxygens_on_Si": 0.29, "share_of_its_oxygens_on_Hf": 0.0}, "Dy": {"effective_coordination_number": 5.01, "oxygen_bond_angstrom": 2.241, "share_of_its_oxygens_on_Si": 0.3, "share_of_its_oxygens_on_Hf": 0.6}}, "Si_O_Si_bridges": 44, "oxygens_on_one_Si": 8, "O_O_bonds": 0}, "structure_from_the_learned_potentials": {"cell_angstrom": [10.5, 10.5, 30.0], "elements": "O O Si O O Si O Si Si O O O Si O O O O O O O O O O Si O O O O O Si Si O Si Si O O O O Si O O O O Si Si O Si Si Si O O Si Si O Si O O O Si O O O Si O Si O O Si O O O Si O O Hf O O O Hf O Hf O O O O O O Hf O O Hf O O O O O Hf O Hf O Hf O Hf O Hf Hf O Hf Hf Hf O Hf O O Hf O O Hf O Hf O Hf O O O O O O O O Hf Hf O Hf O O O O Hf O Hf O O O C C O O O O O Dy O C O O O O O O O Dy C O C O C", "tags": "10111001000001111011110001100110010111100010001010000010110100100001101012122121121112211211112112221122221222212121212211221221111211122221121211111111111111111111111", "positions_angstrom": [[7.042, 7.5, 11.569], [4.267, 9.809, 8.748], [1.831, 0.912, 12.037], [9.301, 2.351, 14.319], [0.252, 1.185, 12.293], [1.011, 0.326, 6.7], [6.202, 9.382, 6.827], [7.24, 0.111, 11.664], [4.406, 6.244, 7.169], [1.91, 1.123, 5.599], [3.037, 5.492, 7.56], [6.726, 3.792, 5.139], [10.164, 8.204, 6.588], [1.008, 6.356, 10.0], [8.133, 0.621, 12.901], [2.577, 10.397, 13.17], [8.721, 2.851, 11.647], [7.624, 4.59, 7.558], [2.502, 8.463, 10.064], [5.901, 9.804, 12.08], [2.623, 2.311, 12.327], [2.267, 0.429, 10.543], [8.337, 10.475, 7.818], [10.288, 6.881, 9.129], [7.386, 8.302, 8.866], [1.946, 3.973, 9.334], [8.254, 9.67, 10.813], [5.408, 3.419, 7.421], [9.9, 5.67, 8.123], [3.633, 7.497, 10.738], [5.607, 8.262, 11.697], [10.489, 1.35, 7.406], [3.357, 1.663, 6.126], [1.973, 5.172, 10.406], [8.288, 2.269, 6.486], [1.579, 4.646, 11.898], [3.396, 5.91, 10.557], [6.319, 0.565, 16.21], [7.96, 8.14, 10.37], [9.252, 4.658, 5.636], [2.946, 2.609, 7.407], [0.332, 9.541, 5.974], [5.064, 7.966, 10.166], [2.288, 4.052, 7.735], [7.985, 3.82, 6.167], [8.599, 2.178, 9.122], [7.7, 2.624, 10.381], [4.647, 9.438, 7.206], [2.718, 9.914, 9.311], [0.233, 6.815, 5.953], [1.908, 10.267, 7.925], [6.268, 4.406, 8.411], [8.918, 1.454, 7.724], [4.84, 5.424, 5.803], [2.209, 3.693, 12.986], [10.433, 8.205, 8.202], [4.16, 7.75, 12.321], [6.696, 3.833, 9.878], [7.622, 9.087, 7.481], [9.232, 7.178, 10.302], [4.16, 0.255, 6.353], [5.475, 5.844, 8.378], [9.271, 1.803, 12.834], [4.175, 7.852, 6.959], [10.364, 5.351, 6.591], [8.543, 8.26, 6.428], [1.026, 4.237, 6.734], [4.91, 10.342, 16.413], [3.914, 0.696, 17.421], [4.233, 2.712, 5.209], [6.735, 1.389, 10.8], [5.255, 3.833, 5.825], [9.022, 5.434, 14.384], [6.685, 0.77, 24.8], [6.877, 2.737, 20.742], [6.688, 4.269, 24.81], [1.433, 0.768, 24.801], [9.96, 0.937, 17.214], [2.729, 9.51, 24.432], [3.052, 6.495, 16.068], [6.721, 6.21, 20.687], [9.455, 2.518, 23.041], [5.932, 0.837, 21.147], [0.455, 2.74, 18.97], [5.263, 5.996, 19.161], [9.126, 7.77, 24.853], [6.733, 6.016, 22.849], [4.031, 4.408, 19.666], [7.864, 4.562, 20.32], [6.73, 9.52, 22.843], [1.286, 5.766, 20.666], [0.315, 0.802, 21.187], [2.594, 5.758, 19.207], [5.468, 7.822, 21.182], [6.734, 2.526, 22.847], [3.061, 2.696, 19.032], [9.366, 3.992, 19.054], [1.481, 6.014, 22.849], [2.732, 2.514, 24.434], [6.685, 7.771, 24.802], [6.838, 9.376, 20.762], [5.5, 4.379, 21.231], [7.981, 9.516, 24.427], [4.201, 9.512, 23.041], [0.067, 0.768, 23.327], [7.982, 2.516, 24.431], [5.561, 9.809, 19.229], [7.982, 6.016, 24.434], [2.73, 6.011, 24.436], [0.067, 7.766, 23.328], [3.875, 7.764, 24.859], [4.393, 1.005, 19.463], [3.88, 4.262, 24.861], [7.207, 7.626, 19.156], [5.316, 7.764, 23.331], [0.543, 7.706, 21.154], [4.204, 6.014, 23.048], [9.943, 0.66, 19.188], [1.433, 7.763, 24.804], [0.07, 4.267, 23.331], [0.196, 4.118, 21.148], [1.733, 9.574, 20.555], [9.126, 0.764, 24.852], [9.453, 9.518, 23.035], [5.523, 2.684, 19.292], [3.874, 0.758, 24.854], [1.484, 2.524, 22.847], [6.61, 6.494, 15.902], [10.093, 5.983, 19.315], [3.109, 0.794, 21.014], [4.847, 7.983, 18.753], [5.321, 4.266, 23.335], [2.743, 4.161, 21.158], [1.686, 2.399, 20.672], [8.577, 3.587, 17.349], [4.206, 2.516, 23.047], [1.48, 9.515, 22.845], [9.129, 4.265, 24.854], [5.315, 0.764, 23.329], [8.204, 7.671, 21.364], [9.323, 7.846, 19.732], [1.437, 4.266, 24.809], [2.759, 3.657, 16.24], [9.454, 6.017, 23.045], [6.555, 7.37, 15.149], [0.254, 7.836, 13.47], [1.627, 0.567, 19.082], [3.422, 4.154, 14.098], [1.363, 3.63, 14.449], [0.211, 9.172, 19.183], [9.832, 8.534, 13.461], [8.28, 1.82, 16.159], [4.839, 8.772, 16.903], [9.639, 5.603, 15.348], [1.651, 8.322, 16.335], [3.179, 8.599, 19.646], [6.516, 8.245, 14.387], [1.18, 7.135, 13.494], [10.279, 5.822, 16.292], [2.115, 0.896, 15.117], [8.52, 2.123, 19.797], [1.794, 1.708, 17.288], [2.35, 7.408, 16.201], [8.458, 9.902, 19.8], [2.546, 3.838, 15.061], [4.039, 10.269, 14.853], [2.902, 0.215, 14.439]]}, "structure_after_r2SCAN": {"cell_angstrom": [10.5, 10.5, 30.0], "elements": "O O Si O O Si O Si Si O O O Si O O O O O O O O O O Si O O O O O Si Si O Si Si O O O O Si O O O O Si Si O Si Si Si O O Si Si O Si O O O Si O O O Si O Si O O Si O O O Si O O Hf O O O Hf O Hf O O O O O O Hf O O Hf O O O O O Hf O Hf O Hf O Hf O Hf Hf O Hf Hf Hf O Hf O O Hf O O Hf O Hf O Hf O O O O O O O O Hf Hf O Hf O O O O Hf O Hf O O O C C O O O O O Dy O C O O O O O O O Dy C O C O C", "tags": "10111001000001111011110001100110010111100010001010000010110100100001101012122121121112211211112112221122221222212121212211221221111211122221121211111111111111111111111", "positions_angstrom": [[7.06, 7.463, 11.581], [4.267, 9.809, 8.748], [1.926, 1.114, 11.846], [9.554, 2.708, 14.07], [0.354, 1.391, 12.058], [1.011, 0.326, 6.7], [6.202, 9.382, 6.827], [7.372, 0.136, 11.756], [4.406, 6.244, 7.169], [1.91, 1.123, 5.599], [3.037, 5.492, 7.56], [6.726, 3.792, 5.139], [10.164, 8.204, 6.588], [1.08, 6.444, 9.916], [8.348, 0.781, 12.866], [2.663, 10.502, 12.866], [8.734, 3.0, 11.531], [7.624, 4.59, 7.558], [2.524, 8.614, 10.196], [6.114, 9.805, 12.346], [2.753, 2.476, 12.192], [2.339, 0.659, 10.353], [8.337, 10.475, 7.818], [10.288, 6.881, 9.129], [7.386, 8.302, 8.866], [2.019, 4.037, 9.352], [8.29, 9.638, 10.861], [5.408, 3.419, 7.421], [9.9, 5.67, 8.123], [3.685, 7.658, 10.846], [5.689, 8.299, 11.914], [10.489, 1.35, 7.406], [3.357, 1.663, 6.126], [2.063, 5.298, 10.367], [8.288, 2.269, 6.486], [1.655, 4.8, 11.868], [3.466, 6.08, 10.516], [6.46, 0.719, 15.802], [7.949, 8.125, 10.38], [9.252, 4.658, 5.636], [2.946, 2.609, 7.407], [0.332, 9.541, 5.974], [5.109, 8.231, 10.35], [2.288, 4.052, 7.735], [7.985, 3.82, 6.167], [8.599, 2.178, 9.122], [7.68, 2.63, 10.359], [4.647, 9.438, 7.206], [2.739, 9.98, 9.302], [0.233, 6.815, 5.953], [1.908, 10.267, 7.925], [6.268, 4.406, 8.411], [8.918, 1.454, 7.724], [4.84, 5.424, 5.803], [2.403, 3.857, 12.888], [10.433, 8.205, 8.202], [4.204, 7.764, 12.443], [6.641, 3.804, 9.865], [7.622, 9.087, 7.481], [9.227, 7.156, 10.298], [4.16, 0.255, 6.353], [5.475, 5.844, 8.378], [9.424, 2.014, 12.668], [4.175, 7.852, 6.959], [10.364, 5.351, 6.591], [8.543, 8.26, 6.428], [1.026, 4.237, 6.734], [5.054, 10.496, 16.038], [4.06, 0.928, 16.967], [4.233, 2.712, 5.209], [6.792, 1.364, 10.853], [5.255, 3.833, 5.825], [8.472, 5.6, 14.175], [6.857, 1.116, 24.218], [7.077, 3.066, 20.171], [6.86, 4.615, 24.228], [1.606, 1.113, 24.218], [10.108, 1.302, 16.685], [2.901, 9.856, 23.849], [2.871, 6.747, 15.512], [6.983, 6.522, 20.097], [9.627, 2.863, 22.459], [6.125, 1.156, 20.551], [0.669, 3.152, 18.381], [5.582, 6.243, 18.556], [9.299, 8.115, 24.27], [6.905, 6.362, 22.266], [4.292, 4.72, 19.083], [8.113, 4.868, 19.851], [6.902, 9.865, 22.261], [1.54, 6.159, 20.09], [0.451, 1.177, 20.622], [3.015, 6.324, 18.722], [5.636, 8.1, 20.528], [6.906, 2.872, 22.264], [3.273, 2.998, 18.512], [9.582, 4.37, 18.529], [1.654, 6.359, 22.266], [2.904, 2.859, 23.852], [6.858, 8.116, 24.219], [7.01, 9.694, 20.18], [5.694, 4.694, 20.641], [8.153, 9.862, 23.844], [4.374, 9.858, 22.459], [0.24, 1.113, 22.744], [8.154, 2.861, 23.848], [5.64, 9.998, 18.715], [8.154, 6.362, 23.851], [2.903, 6.357, 23.854], [0.239, 8.112, 22.745], [4.047, 8.109, 24.276], [4.59, 1.294, 18.965], [4.052, 4.608, 24.278], [7.599, 7.778, 18.535], [5.488, 8.11, 22.748], [0.707, 8.051, 20.605], [4.376, 6.36, 22.465], [10.09, 0.99, 18.632], [1.606, 8.109, 24.221], [0.243, 4.613, 22.749], [0.416, 4.497, 20.568], [1.815, 9.959, 20.068], [9.298, 1.11, 24.27], [9.625, 9.863, 22.453], [5.743, 2.98, 18.706], [4.046, 1.104, 24.272], [1.656, 2.869, 22.265], [5.815, 5.98, 15.465], [10.4, 6.322, 18.716], [3.261, 1.144, 20.473], [4.779, 8.152, 18.389], [5.493, 4.612, 22.752], [2.933, 4.537, 20.524], [1.859, 2.771, 20.106], [8.719, 3.991, 16.846], [4.379, 2.862, 22.465], [1.652, 9.86, 22.262], [9.302, 4.61, 24.272], [5.488, 1.11, 22.746], [8.364, 8.047, 20.81], [9.508, 8.165, 19.155], [1.609, 4.612, 24.227], [3.487, 3.986, 15.996], [9.626, 6.362, 22.462], [6.044, 6.896, 14.813], [0.253, 8.113, 13.115], [1.748, 0.938, 18.551], [3.76, 4.409, 13.747], [1.82, 3.814, 14.472], [0.367, 9.527, 18.626], [9.831, 8.761, 13.376], [8.364, 2.148, 15.801], [4.884, 8.93, 16.506], [9.372, 5.824, 14.874], [1.692, 8.749, 15.593], [3.217, 8.947, 19.229], [6.31, 7.811, 14.146], [1.175, 7.456, 12.858], [10.292, 6.116, 15.527], [2.33, 1.139, 14.744], [8.712, 2.47, 19.214], [2.002, 2.084, 16.813], [2.282, 7.747, 15.554], [8.584, 10.226, 19.166], [3.094, 4.116, 14.868], [4.183, 10.394, 14.48], [3.059, 0.372, 14.102]]}, "notes_on_the_results": {"known_limit": "Where our DFT code holds a lanthanide's 4f shell in the core, it uses pslibrary's PAW files with an added f projector. That projector was set by agreement with VASP, so a repeat in VASP isn't wholly independent. "}, "run_times": ["melt and quench of 2 cells with the learned potential PET-MAD, 64 runs (167 atoms): 2,157 to 5,094 s each on 4 vCPUs (AMD EPYC, Intel Xeon).", "r²SCAN relaxation in our DFT code, 122 runs (167 atoms): 182 to 1,385 s each on 16 vCPUs (AMD EPYC, Intel Xeon).", "HSE06 single point in our DFT code, 4 runs (167 atoms): 470 to 719 s each on 16 vCPUs (AMD EPYC).", "r²SCAN relaxation in our DFT code (167 atoms): 643 s on 16 vCPUs (AMD EPYC)."]}